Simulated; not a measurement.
{"formula": "Y6Pt2In", "space_group": "Immm", "property": "optical response and colour of a metal", "method": {"name": "r²SCAN", "program": "dft", "known_error": "In our tests on 21 metals, its reflectance near 633 nm missed the measured one by 4 percentage points in the median, but by 19 to 28 in copper, TiN and AuAl₂, and in an earlier test by 38 in VN."}, "notes": ["The spectrum is that of independent particles, without local fields or spin–orbit coupling. The free electrons' damping isn't calculated, but taken as 0.1 eV. The transitions between bands are smeared by 0.1 eV, and their lifetimes, which would smooth peaks and dips, are left out.", "A reflectance is a flat surface's at normal incidence, and the colour is that of its mirror reflection in daylight. They and ε are means over polarisations. The film is free-standing and has that mean ε, and the sunlight is AM1.5G. The sphere is far smaller than the wavelength, and a value for a range is a mean over photon energy.", "The lowest plasmon is taken as the first energy at which ε₁ rises through zero with an ε₂ under 2, or under 5 if that zero is sharp. The strongest peak of energy loss can lie far higher. Over 8 eV ε₁ often grazes zero, so the plasmon can be many eV wide, and another zero could have counted. Its energy hasn't been tested against measurement."], "values": {"unscreened_plasma_energy_of_free_electrons_eV": 1.66, "polarisation_of_plasmon_and_onset": "none, as they are those of the mean ε", "lowest_plasmon_eV": 12.48, "interband_onset_eV": null, "reflectance_percent": {"450 nm": 46, "550 nm": 52, "633 nm": 56, "650 nm": 57}, "permittivity_at_633_nm": {"ε1": -4.1, "ε2": 16}, "interband_ε2": {"0.5 eV": 58, "0.75 eV": 38, "1 eV": 40, "1.25 eV": 33, "1.5 eV": 25, "2 eV": 16, "3 eV": 9.2, "5 eV": 7.7}, "plasmonic_quality_−ε1/ε2_at_633_nm": 0.25, "colour_CIELAB": {"L*": 77, "a*": 0, "b*": 6, "C*": 6}, "sunlight_absorbed_by_an_opaque_piece_percent": 44, "daylight_through_a_10_nm_film_percent": 31, "width_of_hyperbolic_range_eV": 0.0, "absorption_of_a_small_sphere_in_water_um2_per_um3": {"400 to 700 nm": 22, "700 to 1350 nm": 5.3}, "mean_interband_ε2_from_800_to_2500_nm": 37}, "structure": {"cell": {"a": 9.469, "b": 9.792, "c": 10.465}, "sites": [["Y", "8l", 0, 0.2988, 0.2341], ["Y", "8m", 0.1963, 0, 0.1688], ["Y", "8n", 0.2933, 0.3187, 0], ["Pt", "4g", 0, 0.1603, 0], ["Pt", "4i", 0, 0, 0.364], ["In", "2b", 0, 0.5, 0.5], ["In", "2d", 0.5, 0, 0.5]], "relaxed_in": "r²SCAN", "starting_structure": "a calculated one from the Alexandria database"}, "ground_state": {"method": "r²SCAN", "program": "dft", "energy_above_hull_meV_per_atom": 22, "magnetic_order": "none"}, "notes_on_the_results": {"notes": ["The free electrons' plasma energy is 1.66 eV (1.7 along a, 1.7 along b and 1.6 along c). The mean ε₁ first rises through zero at 3.65 eV, but with an ε₂ of 6.9 that is too damped to count as a plasmon. The lowest zero that is sharp, or has little loss, is the plasmon at 12.48 eV.", "Up to 8 eV, the mean ε₂ of the transitions between bands has a local peak of 8.6 at 4.6 eV. It is already over 1 at 0.3 eV, the lowest energy that is looked at, so no onset is given. A clear window, in which it stays under 1 just above the plasmon, is looked for only where the plasmon lies under 5 eV.", "At 633 nm, depending on the polarisation, it reflects 52% along a, 55% along b and 61% along c, a contrast of 10 points by the unrounded values.", "The absorption of a small sphere of it in water has no strong, clear peak between 0.5 and 5 eV, but rises to 63 μm² per μm³ by 5 eV. The sphere's plasmon needs ε₁ near −3.5 and a small ε₂.", "From 3.09 eV to 3.90 eV, ε₁ is negative for one polarisation and positive for another, and that is the widest of several such stretches. But to count as hyperbolic it has to be larger in size than ε₂ in both, and no such range is 0.05 eV wide. Within that stretch it comes nearest at 3.44 eV, where ε is 0.92 + 7.5i along a, −1.2 + 7.2i along b and −2.0 + 7.2i along c."]}, "run_times": {"this_property": ["r²SCAN single point with independent-particle optics (18 atoms, 5×5×5 k-mesh, 329 bands, k·p interpolation between the k-points): 2.7 min on 16 vCPUs (Intel Xeon)."]}}